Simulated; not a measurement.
{"formula": "ScHfPt4Ge2", "space_group": "Amm2", "property": "plasma frequency and Fermi velocity", "method": {"name": "r²SCAN", "program": "The DFT code and BoltzTraP2 26.3.1", "known_error": "In our tests on 28 metals, its plasma frequencies missed the measured ones by 13% in the median and were mostly too high, most of all in the magnets Fe and FeSn, at 1.7 and 2.6 times the measured."}, "notes": ["BoltzTraP2 interpolated the bands from 283 irreducible k-points. The sums over the Fermi surface are at 300 K, without spin–orbit coupling. The plasma frequency is Drude's, unscreened. All electrons are taken to have one mean free path λ, which isn't calculated. Correlations that make electrons heavier are left out."], "values": {"plasma_frequency_eV": 3.61, "rms_fermi_velocity_1e5_m_per_s": 5.5, "resistivity_times_mean_free_path_1e-16_ohm_m2": 21.6, "lowest_plasma_frequency_eV": 1.74, "highest_plasma_frequency_eV": 4.75, "resistivity_times_mean_free_path_along_best_axis_1e-16_ohm_m2": 13.4, "resistivity_times_mean_free_path_along_worst_axis_1e-16_ohm_m2": 83.9}, "structure": {"cell": {"a": 7.029, "b": 3.756, "c": 10.093}, "sites": [["Sc", "2a", 0, 0, 0], ["Hf", "2b", 0.5, 0, 0.0887], ["Pt", "4c", 0.202, 0, 0.676], ["Pt", "4c", 0.3007, 0, 0.4135], ["Ge", "2a", 0, 0, 0.2822], ["Ge", "2b", 0.5, 0, 0.8077]], "relaxed_in": "r²SCAN", "starting_structure": "a calculated one from the Open Quantum Materials Database"}, "ground_state": {"method": "r²SCAN", "program": "dft", "energy_above_hull_meV_per_atom": 49, "magnetic_order": "none"}, "notes_on_the_results": {"notes": ["The plasma frequency is 4.75 eV along b, 3.67 along a and 1.74 along c, with a root mean square of 3.61. On their own k-mesh, these sums have 0.27 states per eV and atom at the Fermi level.", "The resistivity times λ is 13.4 × 10⁻¹⁶ Ω m² along b, 19.1 along a and 83.9 along c, with a harmonic mean of 21.6."]}, "run_times": {"this_property": ["r²SCAN single point with band energies (8 atoms, 384 k-points, bands at 102 k-points): 37 s on 4 vCPUs (AMD EPYC).", "r²SCAN single point with band energies, 2 runs (8 atoms, 384 k-points): 19 s (bands at 283 k-points) and 23 s (bands at 320 k-points) on 16 vCPUs (AMD EPYC).", "BoltzTraP2, band interpolation and Boltzmann transport, 2 runs (8 atoms, 5 bands): 5 s (102 irreducible k-points) and 6 s (283 irreducible k-points) on 4 vCPUs (AMD EPYC).", "Together these used 14 vCPU-minutes."]}}